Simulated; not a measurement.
{"formula": "Ca2SiB2O7", "space_group": "P-42_1m", "property": "refractive index and optical absorption", "method": {"name": "r²SCAN by independent particles, moved to HSE06's gap, without excitons, local fields, phonons or spin–orbit coupling", "program": "dft", "known_error": "In our tests on 54 crystals with direct gaps over 1.2 eV, it missed the refractive index measured below the gap by 3% on average, while Abbe numbers were about a quarter too high, and absorption near the edge was often only half the measured."}, "notes": ["The onsets share the error of HSE06's gap. In our tests on 19 crystals other than halides to which it gave over 6 eV, HSE06 missed the measured gap, mostly an edge of absorption, by 0.65 eV on average, and was usually too narrow.", "The remaining notes are on the crystal's structure and ground state.", "The gap in r²SCAN is typically 20 to 30% too narrow, by our tests."], "values": {"refractive_index_at_long_wavelengths": 1.7, "electronic_permittivity": 2.88, "refractive_index_at_589_nm": 1.71, "refractive_index_at_589_nm_by_polarisation": {"across c": 1.71, "along c": 1.72}, "birefringence_at_long_wavelengths": 0.012, "birefringence_at_589_nm": 0.012, "abbe_number": 79, "onset_of_direct_absorption_at_1_per_μm_eV": 7.89, "onset_above_band_gap_eV": 0.17, "onset_of_direct_absorption_at_10_per_μm_eV": 8.36, "direct_absorption_at_589_nm_per_μm": 0, "efficiency_of_an_ideal_solar_cell_0.5_μm_thick_by_direct_absorption_percent": 0.0}, "structure": {"cell": {"a": 7.103, "c": 4.806}, "sites": [["Ca", "4e", 0.1604, 0.6604, 0.4895], ["Si", "2a", 0, 0, 0], ["B", "4e", 0.3671, 0.8671, 0.038], ["O", "2c", 0, 0.5, 0.8414], ["O", "4e", 0.3559, 0.8559, 0.7513], ["O", "8f", 0.0788, 0.1764, 0.8132]], "relaxed_in": "r²SCAN", "starting_structure": "a measured one from the Crystallography Open Database"}, "ground_state": {"method": "r²SCAN", "program": "dft", "energy_above_hull_meV_per_atom": 0, "magnetic_order": "none"}, "notes_on_the_results": {"notes": ["Every transition is moved up by 1.11 eV, which makes the least direct gap 7.86 eV, as in HSE06. The band gap in HSE06 is 7.72 eV, and without phonons nothing is absorbed between the two.", "The transition across r²SCAN's least direct gap, at Γ, is allowed: its Kane energy 2|p|²/m is 2.7 eV, as a mean over polarisations (4.1 across c and 0.00 along c). That is summed over the 2 transitions within about 0.03 eV of the lowest.", "Some polarisation reaches 1 per μm at 7.87 eV, and at 8.27 eV all of them do, a spread of 0.40 eV. By axis, it is first reached at 7.87 eV across c and 8.27 eV along c.", "Up to 15 eV, the mean ε₂, smoothed, has peaks of 3.7 at 11.3 eV and 3.0 at 14.6 eV."]}, "run_times": {"this_property": ["HSE06 single point with band energies (24 atoms, 36 k-points, bands at 1 k-point): 32 s on 16 vCPUs (AMD EPYC).", "r²SCAN single point with independent-particle optics, 2 runs (24 atoms, 72 k-points): 18 s (1 k-point for the optics, 66 empty bands) and 4.1 min (87 empty bands) on 4 vCPUs (AMD EPYC).", "Together these used 26 vCPU-minutes."]}}